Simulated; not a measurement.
{"formula": "Ti4Pd3Pt", "space_group": "Pmmm", "property": "relaxed structure and formation energy", "method": {"name": "r²SCAN", "program": "dft", "known_error": "On alloys and other crystals with few anions or none in our tests, it missed measured formation enthalpies by 0.05 eV per atom and volumes by 1.5% on average. Its competing phases and elements may have used any of our builds. Put on one zero, their energies agreed within 0.13 meV per atom in nine of ten, but about one magnetic run in fifty ended in another state."}, "notes": ["A learned potential took the relaxation's first steps, and DFT finished it. No distortion of lower symmetry was looked for, except any that an order of spins or orbitals brings, so the crystal may be unstable against one.", "The values with spin–orbit coupling rest on a further run, with no atom moved and the spins started along c. All the others leave it out.", "The hull is built from a list of measured and predicted phases of these elements, in the same method. Most of those were relaxed by a learned potential and then loosely by DFT, which in a few left the potential's cell as it was.", "In our tests the cohesive energies of 22 transition metals missed by 0.4 eV per atom on average, and a compound carries its elements' errors in proportion.", "The states at the Fermi level are averaged over about 0.1 eV.", "A label such as Ti1 counts that element's sites, in the structure's order.", "The formation energy is relative to ω-Ti (lower in r²SCAN than its usual form), fcc Pd (ferromagnetic in r²SCAN, unlike the real metal; the moments lower that metal by about 10 meV per Pd atom) and fcc Pt.", "Our list of phases has no other structure of this formula, so none was compared."], "caution": "Some of these results are doubtful; see the notes after them.", "values": {"formation_energy_eV_per_atom": -0.596, "energy_above_hull_meV_per_atom": 97, "cohesive_energy_eV_per_atom": 5.19, "band_gap_eV": 0.0, "states_at_fermi_level_per_eV_per_atom": 1.15, "unenhanced_sommerfeld_coefficient_mJ_per_K2_per_mol_of_atoms": 2.71, "density_g_per_cm3": 9.33, "volume_Å3_per_atom": 15.7, "magnetic_order": "ferromagnetic", "kind_of_order_is_decided_in_this_method": false, "net_moment_μB_per_formula_unit": 2.81, "formation_energy_with_spin_orbit_eV_per_atom": -0.594, "band_gap_with_spin_orbit_eV": 0.0, "states_at_fermi_level_with_spin_orbit_per_eV_per_atom": 1.16, "dimensions_of_bonding": 3, "is_polar": false, "nearest_neighbours_Å": {"Ti–Pd": 2.71, "Ti–Pt": 2.73}, "neighbours": {"Ti1": "8 Pd (4 at 2.71 and 4 at 2.75 Å) and 6 Ti (2 at 2.82 and 4 at 3.35 Å)", "Ti2": "4 Pt at 2.75 Å, 4 Pd at 2.79 Å and 6 Ti (2 at 2.82 and 4 at 3.32 Å)", "Ti3": "2 Pt at 2.73 Å, 6 Pd (4 at 2.75 and 2 at 2.77 Å) and 6 Ti (2 at 2.82, 2 at 3.32 and 2 at 3.35 Å)", "Pd1": "8 Ti (4 at 2.75 and 4 at 2.77 Å) and 2 Pd at 2.82 Å", "Pd2": "8 Ti (2 at 2.71, 4 at 2.75 and 2 at 2.79 Å) and 2 Pd at 2.82 Å", "Pt": "8 Ti (4 at 2.73 and 4 at 2.75 Å) and 2 Pt at 2.82 Å"}, "shortest_distances_of_other_pairs_Å": {"Pd–Pt": 3.37}, "lowest_mixture_of_other_formulas": [{"formula": "Ti3Pd5", "space_group": "P4/mmm", "share_of_atoms": 0.5, "formation_energy_eV_per_atom": -0.63, "structure_is_from": "the Materials Project"}, {"formula": "Ti5PdPt2", "space_group": "P-4m2", "share_of_atoms": 0.5, "formation_energy_eV_per_atom": -0.756, "structure_is_by_analogy": true}], "energy_above_that_mixture_meV_per_atom": 97}, "structure": {"cell": {"a": 2.823, "b": 4.712, "c": 9.443}, "sites": [["Ti", "1a", 0, 0, 0], ["Ti", "1c", 0, 0, 0.5], ["Ti", "2r", 0, 0.5, 0.2521], ["Pd", "1f", 0.5, 0.5, 0], ["Pd", "2s", 0.5, 0, 0.2451], ["Pt", "1h", 0.5, 0.5, 0.5]], "relaxed_in": "r²SCAN", "before_relaxation": {"source": "a calculated one from the Alexandria database", "space_group": "Pmmm", "cell": {"a": 2.811, "b": 4.753, "c": 9.511}, "sites": [["Ti", "1a", 0, 0, 0], ["Ti", "1c", 0, 0, 0.5], ["Ti", "2r", 0, 0.5, 0.252], ["Pd", "1f", 0.5, 0.5, 0], ["Pd", "2s", 0.5, 0, 0.2464], ["Pt", "1h", 0.5, 0.5, 0.5]]}}, "notes_on_the_results": {"notes": ["The magnetic order is undecided, since the lowest states are too close to rank with confidence. DFT often gives a metal weak moments that the real one lacks, so this one's may not be real."]}, "run_times": {"relaxation_and_ground_state": ["The learned potential PET-MAD, first guess at the structure, which DFT may not use (8 atoms): 10 s on 4 vCPUs (Intel Xeon).", "r²SCAN single point, 12 runs (8 atoms): from 7 s (252 k-points, light settings) to 38 s (252 k-points, spin-polarised, light settings) on 4 vCPUs (AMD EPYC), summing to 3.8 min.", "r²SCAN single point, 9 runs (spin-polarised): from 10 s (16 atoms, 126 k-points, light settings) to 32 s (8 atoms, 704 k-points) on 16 vCPUs, summing to 3.1 min.", "r²SCAN relaxation, 4 runs (8 atoms): from 23 s (288 k-points, 6 steps) to 40 s (288 k-points, spin-polarised, 9 steps) on 16 vCPUs, summing to 2.0 min.", "r²SCAN single point, 10 runs (16 atoms, spin-polarised, light settings): from 20 s (144 k-points) to 63 s (135 k-points) on 16 vCPUs, summing to 6.6 min.", "r²SCAN single point with band energies (8 atoms, 704 k-points, bands at 302 k-points, spin-polarised): 30 s on 16 vCPUs (Intel Xeon).", "r²SCAN single point with density of states (8 atoms, 162 k-points, 1,296-point k-mesh for the density of states, spin-polarised): 18 s on 16 vCPUs (AMD EPYC).", "r²SCAN+SOC single point with density of states (8 atoms, 162 k-points, 1,296-point k-mesh for the density of states): 37 s on 16 vCPUs (AMD EPYC).", "Together these used 3.8 vCPU-hours."]}}